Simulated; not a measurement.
{"formula": "NaCuZrS3", "space_group": "Cmcm", "property": "electric field gradients and quadrupole couplings", "method": {"name": "r²SCAN", "program": "dft", "known_error": "In our tests on 74 crystals, 83 quadrupole couplings of various elements lay typically 10% from the measured ones, and within 25% four times in five, though small ones can be far off."}, "notes": ["The gradients are for atoms at rest. Vzz is the tensor's principal value of largest size. A coupling is the size of eQVzz/h, for the isotope's tabulated quadrupole moment Q (Stone, IAEA, INDC(NDS)-0833, 2021). A site's number counts its element's sites in the structure's order.", "The remaining notes are on the crystal's structure and ground state.", "r²SCAN puts Cu's and Ag's filled d levels too high, so such a compound's gap is typically 0.6 to 1.1 eV too narrow, and can close."], "structure": {"cell": {"a": 3.704, "b": 12.969, "c": 9.782}, "sites": [["Na", "4c", 0, 0.2501, 0.25], ["Cu", "4c", 0, 0.5302, 0.25], ["Zr", "4a", 0, 0, 0], ["S", "4c", 0, 0.9229, 0.25], ["S", "8f", 0, 0.3693, 0.5604]], "relaxed_in": "r²SCAN", "starting_structure": "a calculated one from the Materials Project"}, "values": {"sites": {"Na": {"Vzz_1e21_V_per_m2": 0.28, "asymmetry": 0.12, "isotope": "23Na", "quadrupole_coupling_size_MHz": 0.696, "highest_NQR_line_MHz": 0.349}, "Cu": {"Vzz_1e21_V_per_m2": 0.6, "asymmetry": 0.67, "Vzz_axis": "along c", "isotope": "63Cu", "quadrupole_coupling_size_MHz": 3.19, "highest_NQR_line_MHz": 1.71}, "Zr": {"Vzz_1e21_V_per_m2": 4.02, "asymmetry": 0.05, "isotope": "91Zr", "quadrupole_coupling_size_MHz": 17.1, "highest_NQR_line_MHz": 5.13}, "S1": {"Vzz_1e21_V_per_m2": 1.3, "asymmetry": 0.21, "isotope": "33S", "quadrupole_coupling_size_MHz": 2.17, "highest_NQR_line_MHz": 1.1}, "S2": {"Vzz_1e21_V_per_m2": 3.69, "asymmetry": 0.21, "isotope": "33S", "quadrupole_coupling_size_MHz": 6.2, "highest_NQR_line_MHz": 3.12}}}, "ground_state": {"method": "r²SCAN", "program": "dft", "energy_above_hull_meV_per_atom": 0, "magnetic_order": "none"}, "notes_on_the_results": {"notes": ["By Löwdin's projections, Cu's d orbitals hold 9.72 electrons, and dxy + dx²−y² − (dxz + dyz)/2 − dz² is +0.05, with z along the axis of Vzz. These counts move charge from anions to cations, so they compare only between sites with like neighbours, and to about 0.03 electron. A positive imbalance makes Vzz more positive, but uneven p orbitals, which aren't counted, often outweigh it."]}, "run_times": {"this_property": ["r²SCAN single point with electric field gradients (12 atoms, 160 k-points): 16 s on 4 vCPUs (AMD EPYC).", "r²SCAN single point (12 atoms, 160 k-points): 23 s on 4 vCPUs (AMD EPYC).", "Together these used 2.6 vCPU-minutes."]}}